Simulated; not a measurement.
{"formula": "Tl3ScPu3S8", "space_group": "R-3m", "property": "magnetic ground state among collinear orders", "method": {"name": "r²SCAN+rVV10", "program": "dft", "known_error": "On compounds of Ce, Yb and the actinides in our tests, it told rightly whether a magnet has a net moment or is an antiferromagnet in 29 of 41, and gave moments to 30 of 43 that have no magnetic order."}, "notes": ["The moments are spins alone, and a site's is that within a sphere whose radius is about 0.4 of its atom's shortest bond.", "A label such as S1 counts that element's sites, in the structure's order.", "The values with spin–orbit coupling rest on a further run, with no atom moved and the spins started along c. All the others leave it out. A small change in an actinide's spin doesn't show that the coupling matters little.", "A partly filled 5f shell has several states in r²SCAN, and a calculation can end in one that is up to 0.1 eV per atom above the lowest, with another gap and another ranking of the magnetic orders.", "The moments on plutonium are the spins alone, without the orbital moment, which opposes the spin and is usually as large or larger. The real moments on plutonium, and their order, may be quite different, or they may vanish. With five 5f electrons plutonium's real moment is about 1 μB at most, and with six it is zero, so a larger spin here doesn't mean a larger real moment.", "r²SCAN+rVV10 can give a metal moments that are too large, or that the real one lacks, and can choose the wrong order."], "caution": "Some of these results are doubtful; see the notes after them.", "values": {"magnetic_order": "antiferromagnetic", "kind_of_order_is_decided_in_this_method": false, "net_moment_μB_per_formula_unit": 0.0, "site_moments_μB": {"Pu": [4.49, -4.49], "S1": [0.08, -0.08], "S2": [0.06, -0.06]}, "with_spin_orbit": {"sizes_of_spin_moments_μB": {"Pu": 4.3}}, "without_it_on_the_same_k_points": {"sizes_of_spin_moments_μB": {"Pu": 4.49}}, "list_of_orders": [{"order": "the ground state's order (spins opposed in none of the Pu–Pu pairs at 3.98 Å and all at 7.78 Å)", "energy_meV_per_magnetic_atom": -1.3}, {"order": "parallel spins", "energy_meV_per_magnetic_atom": 0}, {"order": "spins opposed in 1/3 of the Pu–Pu pairs at 3.98 Å and 5/6 at 7.78 Å", "energy_meV_per_magnetic_atom": 24}, {"order": "spins opposed in 1/3 of the Pu–Pu pairs at 3.98 Å and 2/3 at 7.78 Å", "energy_meV_per_magnetic_atom": 24}]}, "structure": {"cell": {"a": 7.967, "c": 22.286}, "sites": [["Tl", "9d", 0.5, 0, 0.5], ["Sc", "3a", 0, 0, 0], ["Pu", "9e", 0.5, 0, 0], ["S", "6c", 0, 0, 0.2656], ["S", "18h", 0.1593, 0.8407, 0.0638]], "relaxed_in": "r²SCAN+rVV10", "starting_structure": "a calculated one from the Alexandria database"}, "ground_state": {"method": "r²SCAN+rVV10", "program": "dft", "energy_above_hull_meV_per_atom": 28}, "notes_on_the_results": {"notes": ["By their coarse meshes of k-points, the list's energies can be several meV off.", "The magnetic order is undecided, since the lowest states are too close to rank with confidence. One of them has a net moment of 14.0 μB per formula unit, and the values are for another. Spins are parallel out to 6.90 Å, and opposed in all of the Pu–Pu pairs at 7.78 Å and in none at 7.97 Å. The spins form alternating (001) layers, 7.4 Å apart.", "This is the lowest state found from six collinear starts. The list's distances and energies, per Pu, are from rougher runs with fewer k-points, on the structure relaxed from parallel spins. With the full k-points, and relaxed only where that promised a gain, this state lies 1.2 meV per Pu below parallel spins. Relaxing this order promised next to no gain, so its structure is the one to which the parallel start relaxed. The list leaves out further states, from +45 up.", "The ground state's Fermi level lies less than 0.1 eV below a gap of about 0.3 eV, with 2 holes between them for every 30 atoms. r²SCAN puts the filled 5f levels of plutonium too high and the empty ones too low, which can close a gap.", "Spin–orbit coupling takes the ground state's density of states at the Fermi level from 0.52 to 0.62 per eV per atom."]}}